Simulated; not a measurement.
{"step": "Al(acac)(CH3)* → Al(acac)* + CH3*", "abbreviations": {"acac": "acetylacetonate, C5H7O2"}, "face": "Co(0001)", "about": "Part of a network of reactions for the thermal atomic layer deposition of Co on itself. The slab was cut from the crystal at rev-vdW-DF2's lattice (a = 2.478, c = 4.003 Å), and is 6.0 Å thick, with its lowest 50% of atoms held. It's a magnet in rev-vdW-DF2, with up to 1.7 μB on an atom, and the learned potentials that proposed its structures take no spin. In rev-vdW-DF2's tests of this slab with Cl, CO and an adatom, a finer k-mesh than the energies' moved an energy of adsorption by up to 0.02 eV (1.2%), a wider cell (where the site was the same) by 0.01 eV (0.7%), and more held layers by 0.02 eV (0.9%), where the percentages are of those energies' mean size. r²SCAN+rVV10 makes the clean slab a stronger magnet than rev-vdW-DF2 does (1.80 μB an atom against 1.67), and can stand apart on it: counted from CH₄ and H₂, it puts a C atom 0.67 eV higher, against at most 0.13 on the pure metals without spin.", "method": "Plane-wave PAW DFT in our DFT code. rev-vdW-DF2 made the structures and vibrations, from starts that learned potentials proposed, and r²SCAN+rVV10, optB88-vdW and RPBE are single points on those structures. optB88-vdW is close kin to rev-vdW-DF2, so their agreement shows little, and RPBE has no dispersion, so it binds large fragments too weakly. A star marks what is adsorbed. Each fragment is alone in its cell on a clean face, where a film that grows is crowded and rough. Energies are electronic, with no zero-point energy unless they say so. The slab is Co64, with its lowest 32 atoms held, in a cell of 0.85 nm² by 22.5 Å, with a dipole correction. Its k-mesh is 2×2 shifted for structures and 3×3 shifted for energies, which are extrapolated from a Gaussian smearing of 0.2 eV. Each energy had a search for lower electronic states. rev-vdW-DF2's also tested for a magnet, and the other methods have spin only where it found one. Wavenumbers are with the slab held still, so by the reduced mass the stretch of a bond to one of its atoms is too low, by up to about half where that atom is much the lighter. Reactants and products are each at their lowest found, and apart, from runs that aren't among those timed here. Atoms count as bonded within 1.22 times the sum of their covalent radii plus 0.1 Å, and hollows of different stacking aren't told apart.", "search": "The learned potential PET-MAD began 18 scans and 40 guesses with the bonds half made, and refined the lowest, which it also tried at 24 other places. Another learned potential climbed from 32 copies of the lowest tops. DFT tried 3 of the lowest paths, and a lower one may exist. Moves between sites and conformers are taken to be faster than the step. One calculator jumped between all these structures, which is the likely cause of any warning on its trajectory's energy.", "known_errors": ["Against 15 barriers of small molecules on Ru, Rh, Ir and NiAl, derived from measurements (three are those of functionals that match molecular beams, one of them RPBE), the mean absolute error was 0.41 eV (46% of the mean size) in rev-vdW-DF2, 0.50 (55%) in r²SCAN+rVV10, 0.35 (39%) in optB88-vdW and 0.16 (18%) in RPBE. On average rev-vdW-DF2 put the 7 from the gas 0.56 eV (77%) too low, the 5 splittings on the surface 0.29 eV (31%) too low and the 3 recombinations 0.28 eV (22%) too high. In rev-vdW-DF2, 29 differences between them of over 0.2 eV (0.87 on average) were 58% off, and 86% had the right sign. So rev-vdW-DF2 missed our pass mark (0.2 eV and 25%, with differences under 50% off and 85% right in sign). RPBE met it. Trends between faces are barely tested. No measured case had a halogen, a precursor or a large ligand, or was on Mo or a silicide.", "In all 26 whole reactions that were checked against tabulated enthalpies (of metal halides, carbonyls and RuO₄), all four methods put the way from the gaseous precursor to the film too far uphill, by a mean 1.6 to 1.9 eV a molecule (47% to 57% of the mean size). Their spread doesn't show this error, and how it's shared among the steps is unknown.", "A random 162 steps were searched again on PET-MAD alone, about three times as hard and from another seed. In rev-vdW-DF2 its top was over 0.1 eV lower (about 14% of a typical barrier) in 24, and that much higher in 11. Only 10 of the lower ones were converged saddles that lead to the products, and those were at most 0.5 eV lower.", "As a test of the program alone, VASP made r²SCAN+rVV10 single points on the same structures for 1099 steps of smaller fragments without spin. Its barriers differed from our DFT code's by a mean 0.004 eV (0.6% of their mean size), and by at most 0.03."], "outcome": "The top is a saddle that was converged on DFT's forces, with a negative curvature along its mode. DFT relaxations from its two sides gave the structures before and after it. Those could stop at 0.05 eV/Å, so either may be a shelf and no true minimum.", "top_above_the_reactants_eV": {"rev-vdW-DF2": 0.97, "r²SCAN+rVV10": 1.02, "optB88-vdW": 1.01, "RPBE": 1.02, "range": "0.05 eV, 5% of their mean size (0.05 eV without RPBE)"}, "reaction_energy_eV": {"rev-vdW-DF2": 0.04, "r²SCAN+rVV10": -0.12, "optB88-vdW": 0.05, "RPBE": -0.77, "range": "0.82 eV, 335% of their mean size (0.17 eV without RPBE)", "signs": "differ"}, "rates": {"about": "By transition-state theory, at kT/h over the highest in free energy of the top and the two sides, with no tunnelling, diffusion or count of equivalent paths. Where two fragments meet, a constant is per site, and is to be multiplied by both coverages. The adsorbate's atoms vibrate harmonically on a rigid slab, with imaginary modes and those under 50 cm⁻¹ raised to that, which understates the entropy of what is loosely bound.", "°C": [200, 300, 400], "forward": {"rev-vdW-DF2_zero_point_change_to_the_top_eV": -0.03, "rev-vdW-DF2_prefactor_over_the_top_at_300_°C_per_s": "2.4e+12", "log10_rate_constant_per_s": {"rev-vdW-DF2": [2.3, 4.1, 5.3], "r²SCAN+rVV10": [1.8, 3.7, 5.0], "optB88-vdW": [1.9, 3.8, 5.0], "RPBE": [1.8, 3.7, 5.0], "range": [0.5, 0.4, 0.3], "range_without_RPBE": [0.5, 0.4, 0.3]}}, "backward": {"rev-vdW-DF2_zero_point_change_to_the_top_eV": -0.04, "rev-vdW-DF2_prefactor_over_the_top_at_300_°C_per_s": "1.5e+11", "log10_rate_constant_per_s": {"rev-vdW-DF2": [1.6, 3.3, 4.4], "r²SCAN+rVV10": [-0.6, 1.5, 2.9], "optB88-vdW": [1.4, 3.1, 4.3], "RPBE": [-7.4, -4.2, -1.9], "range": [9.0, 7.5, 6.3], "range_without_RPBE": [2.2, 1.8, 1.5]}}}, "in_rev-vdW-DF2": {"apart": {"Al(acac)(CH3)*": "Al to 3 Co; C to 1 Co (×3); O to 1 Co (×2)", "Al(acac)*": "Al to 3 Co", "CH3*": "C to 3 Co"}, "along_the_path": {"before": {"eV_against_the_top_on_the_structures_mesh": -0.97, "parting_Al1–C2_Å": 1.96, "bonded": "Al to 3 Co; C to 1 Co (×3); O to 1 Co (×2)"}, "top": {"eV_against_the_top_on_the_structures_mesh": 0.0, "parting_Al1–C2_Å": 2.58, "bonded": "Al to 3 Co; C to 1 Co (×3); O to 1 Co"}, "after": {"eV_against_the_top_on_the_structures_mesh": -0.26, "parting_Al1–C2_Å": 3.83, "bonded": "Al to 3 Co; C to 3 Co; C to 1 Co; O to 1 Co"}}, "at_the_top": {"bonds_to_the_slab_Å": {"Al1–Co(s)": [2.37, 2.37, 2.44], "C2–Co(s)": [2.07], "C10–Co(s)": [2.08], "O11–Co(s)": [2.08], "C12–Co(s)": [2.31]}, "own_bonds_Å": {"C2–H5": 1.15, "C6–C10": 1.52, "Al1–O11": 1.83, "C10–O11": 1.42, "C10–C12": 1.49, "C12–C14": 1.41, "C14–C15": 1.5, "Al1–O19": 1.79, "C14–O19": 1.33}, "bader_charge_e": 0.1, "bader_charges_e": {"Al1": 2.06, "C2": -0.41, "C6": 0.03, "C10": 0.36, "O11": -1.24, "C12": -0.15, "C14": 0.62, "C15": 0.02, "O19": -1.32}, "work_function_eV": {"clean": 5.21, "with_it": 4.04}, "d_band_centre_of_the_bonded_atoms_when_clean_eV": -1.39, "moment_of_the_cell_μB": {"clean": 106.89, "with_it": 104.62}, "largest_move_of_a_slab_atom_Å": 0.19, "wavenumbers_cm-1": "113i 69 78 99 109 121 149 167 180 207 231 251 257 265 323 324 370 391 407 459 516 584 633 639 689 711 796 810 884 945 992 995 1002 1043 1159 1185 1264 1300 1324 1333 1347 1399 1405 1410 1415 1419 1452 2419 2853 2884 2927 2937 2976 2980 3014 3024 3033", "structure_Å": "Al1 0.00 0.00 1.88; C2 1.81 -1.84 1.98; H3 0.97 -2.22 2.60; H4 2.47 -1.22 2.62; H5 2.43 -2.80 1.89; C6 -3.58 -1.54 2.98; H7 -3.53 -2.60 2.69; H8 -4.63 -1.21 2.96; H9 -3.19 -1.43 4.01; C10 -2.74 -0.68 2.04; O11 -1.41 -1.16 1.99; C12 -2.81 0.78 2.30; H13 -3.82 1.18 2.42; C14 -1.81 1.54 2.93; C15 -2.09 2.92 3.46; H16 -1.95 2.91 4.55; H17 -1.37 3.63 3.04; H18 -3.11 3.25 3.22; O19 -0.57 1.12 3.15; Co(s) 1.42 -0.88 0.19; Co(s) 0.17 1.33 -0.08; Co(s) -1.14 -0.94 -0.06; Co(s) -3.54 -0.86 0.14; Co(s) -2.33 1.33 0.11"}}, "run_times": ["a search for a fragment's poses with the learned potential PET-MAD (83 atoms): 1,439 s on 16 vCPUs (AMD EPYC).", "a search for a step's saddles with the learned potential PET-MAD (83 atoms): 1,715 s on 16 vCPUs (Intel Xeon).", "rev-vdW-DF2 search for a saddle and its ends in our DFT code, with the learned potential PET-MAD choosing the steps, 2 runs (83 atoms): 297 to 4,240 s each on 16 vCPUs (AMD EPYC, Intel Xeon).", "rev-vdW-DF2 relaxation of a slab in our DFT code (64 atoms): 82 s on 16 vCPUs (Intel Xeon).", "rev-vdW-DF2 single point on a slab in our DFT code, with a search for lower electronic states, 3 runs (64 to 83 atoms): 138 to 458 s each on 16 vCPUs (Intel Xeon).", "r²SCAN+rVV10 single point on a slab in our DFT code, with a search for lower electronic states, 2 runs (64 to 83 atoms): 241 to 986 s each on 16 vCPUs (AMD EPYC, Intel Xeon).", "optB88-vdW single point on a slab in our DFT code, with a search for lower electronic states, 2 runs (64 to 83 atoms): 277 to 340 s each on 16 vCPUs (Intel Xeon).", "RPBE single point on a slab in our DFT code, with a search for lower electronic states, 2 runs (64 to 83 atoms): 124 to 269 s each on 16 vCPUs (AMD EPYC).", "searches for saddles and their ends with a learned potential, and not DFT (83 atoms): 31 s on one shared H100.", "rev-vdW-DF2 force constants of an adsorbate by finite differences in our DFT code, 4 runs (83 atoms): 698 to 1,281 s each on 16 vCPUs (AMD EPYC, Intel Xeon)."]}